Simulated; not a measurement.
{"formula": "ScZrAu2Ga2", "space_group": "P-6m2", "property": "orbital make-up of the electronic states", "method": {"name": "r²SCAN, with Löwdin's projections of the states", "program": "our DFT code", "known_error": "In our tests on 61 crystals, our DFT code and VASP agreed within 0.05 eV on a centre and 1 point on a share nine times in ten, but another choice of orbitals often changes a share by 10 to 60% of itself, and typically moves a centre by 0.1 eV, or by 0.3 for an early metal's d and 0.7 for a metal's p."}, "notes": ["Our DFT code projects the states on free atoms' orbitals, made orthogonal by Löwdin's method, and our own script averages over energy, so counts and shares are approximate.", "A shell's centre is the mean energy of the middle 80% of its filled states, over all its element's atoms, and its marks are the means around their 10% and 90% points. Its count includes its share of the bonds, so a formally empty shell has one too.", "Energies are from the Fermi level, and states are counted down to −12 eV, or −17 for Sc 3d, Zr 4d, Ga 4s and Ga 4p. A shell may have gaps between its marks, so its centre is a mean and needn't be a level. Weight in a distant band can pull a mark far out, and the centre too.", "Densities of states are of both spins, and are converged to about 5%, except beside narrow peaks and in dips. Those at the Fermi level are averaged over about 0.1 eV, so beside a steep edge they take in its tail.", "The rest of the states lies in shells that aren't named, such as most elements' outer s, or in no orbital, as between the atoms. Most metals' empty p shells aren't projected on, so their neighbours' counts and shares take in part of that weight.", "The d shell of Sc is wide enough to take in part of the neighbours' states, so its weight in the filled states and at the Fermi level can be too high.", "These states are calculated without spin–orbit coupling, which would split Au 5d."], "values": {"filled_shells": {"Sc 3d": {"electrons_per_atom": 1.8, "centre_eV": -2.05, "lower_mark_eV": -6.3, "upper_mark_eV": -0.2}, "Zr 4d": {"electrons_per_atom": 3.0, "centre_eV": -2.26, "lower_mark_eV": -6.3, "upper_mark_eV": -0.2}, "Au 5d": {"electrons_per_atom": 9.5, "centre_eV": -5.34, "lower_mark_eV": -6.2, "upper_mark_eV": -3.8}, "Ga 4s": {"electrons_per_atom": 1.2, "centre_eV": -6.85, "lower_mark_eV": -9.1, "upper_mark_eV": -2.6}, "Ga 4p": {"electrons_per_atom": 2.6, "centre_eV": -2.91, "lower_mark_eV": -6.6, "upper_mark_eV": -0.7}}, "states_at_the_fermi_level_per_eV_per_atom": 0.63, "mean_states_per_eV_per_atom_in_ranges_from_the_fermi_level": {"−1.5 to 0 eV": 0.6, "−0.3 to 0 eV": 0.58, "0 to 0.3 eV": 0.45, "0 to 1.5 eV": 0.42}, "shares_at_the_fermi_level_percent": {"Zr 4d": 43, "Sc 3d": 25, "Ga 4p": 15, "Au 5d": 7, "Ga 4s": 1, "the rest": 9}, "states_at_the_fermi_level_per_eV_per_atom_of_its_element": {"Sc 3d": 0.94, "Zr 4d": 1.62, "Au 5d": 0.13, "Ga 4s": 0.017, "Ga 4p": 0.28}}, "structure": {"cell": {"a": 4.389, "c": 6.606}, "sites": [["Sc", "1a", 0, 0, 0], ["Zr", "1b", 0, 0, 0.5], ["Au", "2h", "1/3", "2/3", 0.2761], ["Ga", "2i", "2/3", "1/3", 0.2128]], "relaxed_in": "r²SCAN", "starting_structure": "a calculated one from the Open Quantum Materials Database"}, "ground_state": {"method": "r²SCAN", "program": "our DFT code", "energy_above_hull_meV_per_atom": 35, "magnetic_order": "none"}, "notes_on_the_results": {"notes": ["Within 1.5 eV of the Fermi level the density of states, per eV and atom and averaged over about 0.1 eV, is highest (0.82) at −1.00 eV. It stays above half of that from −1.83 to −0.53 eV, which reaches beyond those 1.5 eV. Within 1.5 eV of the Fermi level it is lowest (0.20) at +1.15 eV."]}, "run_times": {"this_property": ["Our DFT code, r²SCAN single point with density of states (6 atoms, 486 k-points, 2,890-point k-mesh for the density of states): 79 s on 4 vCPUs (Intel Xeon)."]}}